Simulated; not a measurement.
{"material": "amorphous As₁₅Sb₆S₆₂Se₁₇", "family": "infrared chalcogenide glasses", "design": {"base": "S", "second": "Sb", "second_percent": 6, "third": "Se", "third_percent": 17, "fourth": "As", "fourth_percent": 15}, "nominal_atomic_percent": {"As": 15.0, "S": 62.0, "Sb": 6.0, "Se": 17.0}, "method": "One cell of this glass, which learned potentials quenched from the melt and DFT then relaxed. One cell's values scatter about the glass's. The melts were cooled under a load, which was chosen to bring six trial glasses near their measured densities. So fast a quench leaves more disorder than a real glass has, and the composition may really crystallise or unmix. The cells were relaxed in r²SCAN+rVV10 at one k-point, without spin, first by VASP and then more tightly by our DFT code, which moved this cell's atoms by up to 1.14 Å. The density, the neighbours, the spectrum and HSE06's levels are our DFT code's, of the cells as it left them. The moduli, the formation energy and any dielectric constant are VASP's, of the cells as VASP had left them. A cell counts as relaxed if no force is over 0.15 eV/Å. A learned potential proposes how the ions follow a strain or a field, and directions in which it slides are pinned. That can leave one cell's modulus a fifth too high. The moduli are Voigt's averages, an upper bound. Neighbours are counted within 0.4 Å of the sum of their covalent radii but not across four-membered rings, and their means are over the atoms. The mean bond length averages each kind of bond's median. The formation energy is from the elements' crystals and molecules, whose runs had their own cutoff and k-meshes, with no correction. The electrons' responses are plain r²SCAN's. The spectrum is our DFT code's, of independent electrons on a 2×2×2 mesh, with the empty bands raised by HSE06's shift. Tauc's line is fitted where α is 100,000 to 400,000 per cm. The index is at 1550 nm, from that spectrum alone. The index leaves out the defects' absorption, below the Tauc gap or under 0.25 eV in r²SCAN. From that cut up to the foot of the range of Tauc's fit, or to 0.2 eV above the cut if that is higher, ε₂ is capped by a curve of Tauc's form, (1 − cut/E)², which is scaled to meet the spectrum there, so that ε₂ falls to zero with no step. That shape is a choice. The cut, and the share of ε₂ that the cap keeps, are the whole glass's. A nearly gapless cell's index can be a fifth from the others'.", "check_against_measurements": {"summary": "Against measurements on chalcogenide films and glasses, this method's mean error, and its root-mean-square error in a change, were: density 3% low and 4% (32 cases, and 1 with no value); Young's modulus 14% low and 20% (32 cases); index 7% high and 11% (18 cases); dielectric constant κ 4% high and 24% (8 cases, and 2 with no value); Tauc gap 22% low and 29% (27 cases). Over amorphous materials of all sorts, they were 1% high and 2% for 50 bond lengths, and 1% high and 13% for 53 coordination numbers. Between like materials the Tauc gap did no better than predicting no change. There were too few cases to judge dielectric constant κ. No formation energy or thermal conductivity was compared. The check didn't have the cap on the spectrum, or our DFT code's relaxation, spectra and levels, so the errors with those are untested.", "properties": {"density": {"bar": "met", "least_change_taken_as_resolved": "10%"}, "Young's modulus": {"bar": "missed, with an error in a change of 20%, against a bar of 13% and 44% for predicting no change", "least_change_taken_as_resolved": "22%"}, "refractive index": {"bar": "missed, with an error in a change of 11%, against a bar of 3.5% and 22% for predicting no change", "least_change_taken_as_resolved": "13%"}, "mean bond length": {"bar": "missed, with an error in a change of 2.7% among films, against a bar of 2% and 22% for predicting no change", "least_change_taken_as_resolved": "4%"}, "mean coordination number": {"bar": "missed, with an error in a change of 13% (15% among films), against a bar of 10% and 69% for predicting no change", "least_change_taken_as_resolved": "17%"}}, "failed": {"Tauc gap, between like materials": "an error in a change of 29%, against a bar of 9% and 24% for predicting no change"}}, "atoms_in_the_cell": {"As": 14, "S": 61, "Sb": 6, "Se": 17}, "density_g_per_cm3": 3.147, "youngs_modulus_gpa": null, "mean_coordination": 2.163, "mean_bond_length_angstrom": 2.269, "formation_energy_ev_per_atom": 0.022, "static_dielectric_constant": 11.432, "refractive_index": 2.506, "tauc_gap_ev": 1.614, "bulk_modulus_gpa": null, "shear_modulus_gpa": null, "electronic_dielectric_constant": 6.524, "hse06_gap_between_levels_at_gamma_ev": 1.164, "failures": [], "structure_from_the_learned_potential": {"cubic_cell_side_angstrom": 13.785, "positions_angstrom": {"As": [[8.063, 1.943, 13.553], [13.086, 11.064, 3.546], [11.967, 6.816, 4.365], [2.942, 12.469, 9.103], [1.754, 3.532, 4.187], [3.336, 5.663, 9.009], [0.985, 13.523, 1.474], [3.436, 11.501, 0.182], [4.413, 9.111, 9.582], [9.853, 0.498, 4.705], [4.438, 6.494, 13.307], [4.731, 7.462, 4.978], [2.648, 8.077, 2.28], [3.57, 0.759, 5.44]], "S": [[5.751, 5.681, 11.635], [11.841, 7.154, 0.344], [6.926, 8.517, 1.684], [3.136, 13.613, 13.074], [0.436, 6.502, 4.406], [10.676, 6.868, 8.517], [8.163, 1.422, 5.917], [10.873, 11.179, 3.14], [8.945, 10.884, 5.844], [2.611, 9.393, 4.104], [1.777, 13.287, 11.571], [11.092, 2.458, 1.999], [1.182, 11.336, 1.057], [10.819, 2.295, 7.715], [13.022, 9.433, 9.647], [7.427, 6.385, 12.577], [6.342, 2.786, 8.619], [12.124, 6.809, 12.162], [9.885, 2.547, 3.638], [7.006, 7.051, 4.716], [13.15, 13.772, 13.626], [7.196, 10.036, 6.436], [2.348, 3.757, 8.292], [4.655, 9.571, 4.097], [4.549, 11.81, 7.608], [11.727, 8.589, 5.661], [7.179, 5.144, 4.046], [0.967, 12.758, 6.339], [11.462, 10.692, 12.418], [3.944, 9.881, 7.455], [5.35, 5.57, 7.796], [9.468, 13.235, 9.336], [6.073, 1.302, 0.524], [3.191, 3.101, 11.547], [9.863, 7.48, 0.844], [3.865, 6.362, 3.172], [5.57, 13.496, 4.793], [13.209, 4.248, 10.493], [9.432, 6.508, 10.07], [13.311, 1.879, 12.958], [6.115, 11.546, 13.152], [6.506, 10.03, 9.821], [3.276, 10.719, 10.621], [4.247, 12.391, 2.077], [9.527, 5.439, 1.461], [11.513, 5.041, 5.779], [2.467, 12.632, 4.88], [5.542, 3.766, 6.931], [0.578, 2.96, 2.24], [2.321, 7.055, 7.543], [0.534, 7.325, 2.498], [7.644, 2.046, 11.294], [7.608, 10.22, 2.57], [10.296, 10.018, 10.926], [6.743, 1.348, 4.431], [11.902, 4.654, 11.912], [4.236, 0.401, 9.86], [0.444, 6.614, 8.149], [4.692, 8.651, 12.733], [12.547, 3.907, 2.206], [2.331, 6.426, 12.488]], "Sb": [[9.688, 9.274, 4.097], [0.915, 1.808, 10.86], [10.957, 1.281, 9.984], [7.753, 13.369, 11.127], [7.124, 8.965, 13.024], [6.644, 12.736, 1.4]], "Se": [[9.752, 4.49, 10.825], [0.431, 4.325, 7.238], [5.94, 0.658, 8.4], [0.643, 2.174, 5.748], [13.113, 13.417, 3.317], [9.732, 5.758, 6.782], [13.137, 13.784, 9.537], [1.58, 5.027, 0.246], [11.463, 0.575, 6.482], [9.28, 13.601, 13.283], [3.477, 2.026, 3.395], [11.398, 10.874, 9.175], [13.622, 10.908, 6.046], [7.407, 5.141, 1.808], [3.171, 3.27, 13.66], [7.565, 8.857, 8.299], [13.572, 10.06, 11.694]]}}, "structure_relaxed_by_dft": {"cubic_cell_side_angstrom": 13.889, "positions_angstrom": {"As": [[8.501, 2.067, 13.354], [13.135, 10.898, 3.333], [12.086, 6.86, 4.36], [2.906, 12.869, 8.917], [1.777, 3.815, 4.804], [2.776, 6.257, 9.385], [0.768, 13.623, 1.188], [3.362, 11.55, 13.76], [4.071, 9.474, 9.346], [9.962, 0.369, 4.822], [4.582, 6.654, 13.696], [4.844, 7.536, 5.14], [2.84, 8.175, 2.298], [3.684, 0.645, 5.566]], "S": [[5.698, 5.063, 12.536], [11.676, 7.442, 0.833], [6.548, 8.776, 1.288], [3.286, 13.709, 12.939], [0.462, 6.686, 4.236], [10.748, 6.692, 8.702], [8.173, 1.334, 5.842], [10.893, 10.769, 2.97], [9.238, 11.026, 6.249], [2.796, 9.648, 4.009], [1.811, 13.589, 11.489], [11.463, 2.404, 2.263], [1.196, 11.461, 0.686], [10.649, 1.994, 8.051], [13.575, 8.821, 9.946], [7.527, 5.918, 12.931], [6.448, 3.217, 8.609], [11.929, 7.248, 12.703], [10.164, 2.458, 3.855], [7.086, 7.126, 4.748], [13.027, 0.212, 13.501], [7.272, 10.414, 6.23], [2.356, 4.109, 8.642], [4.836, 9.613, 4.163], [4.383, 12.111, 7.321], [11.959, 8.616, 5.757], [7.268, 5.12, 4.397], [0.663, 13.315, 5.665], [11.618, 10.626, 12.139], [3.504, 10.266, 7.286], [5.04, 6.072, 9.04], [8.804, 12.81, 9.57], [6.422, 1.5, 13.615], [3.07, 3.055, 11.896], [9.703, 7.349, 1.321], [3.839, 6.424, 3.41], [5.572, 13.607, 4.541], [0.075, 5.061, 11.183], [9.647, 6.016, 10.284], [13.448, 2.157, 13.072], [6.409, 11.521, 12.805], [6.32, 9.901, 9.453], [3.569, 11.284, 10.519], [4.375, 12.248, 1.75], [9.572, 5.272, 1.826], [11.677, 5.073, 5.814], [2.227, 13.363, 4.284], [5.485, 4.771, 7.531], [0.86, 2.871, 2.927], [2.216, 6.965, 7.258], [0.66, 7.549, 2.344], [8.515, 2.33, 10.961], [7.731, 10.29, 1.994], [10.811, 9.701, 10.674], [6.877, 1.247, 4.217], [12.442, 5.178, 12.46], [4.043, 0.857, 9.536], [0.276, 6.512, 7.402], [4.966, 8.286, 12.153], [12.932, 3.81, 2.526], [2.472, 6.321, 12.965]], "Sb": [[9.857, 9.3, 4.592], [0.96, 2.044, 11.041], [10.332, 0.648, 10.236], [7.19, 13.57, 11.497], [7.301, 8.484, 12.814], [6.788, 12.506, 1.121]], "Se": [[10.486, 4.241, 11.291], [0.23, 4.207, 8.074], [5.779, 1.218, 8.096], [0.388, 2.525, 6.347], [12.806, 13.14, 2.677], [9.883, 5.77, 6.819], [12.976, 12.371, 9.962], [1.795, 5.007, 0.692], [11.4, 0.364, 6.759], [9.334, 13.66, 13.075], [3.88, 2.758, 4.366], [11.963, 10.894, 8.715], [13.782, 11.26, 5.743], [7.45, 4.936, 2.177], [2.983, 2.964, 0.153], [7.075, 8.784, 7.722], [0.238, 10.106, 11.43]]}}, "structure_as_vasp_had_left_it": {"cubic_cell_side_angstrom": 13.833, "positions_angstrom": {"As": [[8.357, 2.123, 13.34], [13.105, 11.173, 3.507], [12.008, 7.058, 4.319], [2.757, 12.163, 8.927], [1.573, 3.672, 4.324], [2.886, 5.661, 9.075], [0.878, 13.73, 1.334], [3.34, 11.615, 0.086], [4.513, 9.049, 9.732], [9.735, 0.509, 4.79], [4.637, 6.502, 13.455], [4.827, 7.517, 5.135], [2.889, 8.013, 2.236], [3.645, 0.753, 5.385]], "S": [[5.884, 5.571, 11.799], [11.884, 7.479, 0.571], [6.972, 8.705, 1.721], [3.191, 13.641, 12.824], [0.442, 6.766, 4.352], [10.769, 6.707, 8.666], [8.117, 1.371, 6.143], [10.885, 11.348, 3.181], [8.921, 11.046, 5.934], [2.788, 9.524, 3.913], [1.632, 13.304, 11.52], [10.97, 2.623, 2.251], [1.17, 11.535, 0.905], [10.901, 1.884, 7.998], [13.36, 9.171, 9.685], [7.556, 6.148, 12.833], [6.115, 2.639, 8.679], [12.101, 7.168, 12.415], [9.986, 2.667, 4.049], [7.118, 7.127, 5.01], [12.974, 0.264, 13.68], [7.221, 10.115, 6.538], [2.326, 3.683, 8.024], [4.802, 9.608, 4.185], [4.418, 11.62, 7.491], [11.708, 8.747, 5.706], [7.413, 5.226, 4.346], [1.007, 12.94, 6.201], [11.674, 10.671, 12.212], [4.048, 9.625, 7.551], [5.101, 5.571, 8.336], [8.832, 12.888, 9.55], [6.264, 1.421, 13.712], [2.986, 2.94, 11.445], [9.911, 7.685, 1.074], [4.04, 6.355, 3.333], [5.605, 13.779, 4.554], [0.004, 4.848, 10.881], [9.635, 6.118, 10.237], [13.41, 2.117, 12.989], [6.361, 11.575, 13.039], [6.638, 9.943, 9.888], [3.524, 10.782, 10.699], [4.292, 12.575, 1.887], [9.646, 5.615, 1.645], [11.551, 5.198, 5.682], [2.485, 12.764, 4.726], [5.391, 3.969, 7.15], [0.468, 3.03, 2.425], [2.164, 6.757, 7.183], [0.729, 7.366, 2.377], [8.188, 2.294, 11.028], [7.786, 10.473, 2.342], [10.61, 9.941, 10.788], [6.696, 1.691, 4.71], [12.426, 5.057, 12.238], [3.617, 0.389, 9.306], [0.24, 6.359, 7.405], [4.96, 8.633, 12.779], [12.486, 4.003, 2.273], [2.522, 6.466, 12.641]], "Sb": [[9.656, 9.465, 4.153], [0.845, 1.786, 10.868], [10.365, 0.762, 10.256], [7.179, 13.563, 11.438], [7.398, 8.75, 13.087], [6.705, 12.845, 1.25]], "Se": [[10.376, 4.283, 11.194], [0.166, 3.902, 7.648], [5.643, 0.584, 8.248], [0.179, 2.316, 5.821], [13.171, 13.538, 3.222], [9.815, 5.808, 6.804], [12.675, 12.729, 9.71], [1.774, 5.026, 0.311], [11.284, 0.199, 6.627], [9.254, 13.68, 13.137], [3.332, 2.236, 3.491], [11.725, 10.953, 8.785], [13.734, 11.054, 5.959], [7.554, 5.254, 2.11], [3.104, 3.12, 13.597], [7.713, 8.861, 8.332], [0.144, 10.13, 11.402]]}}, "notes_on_the_results": {"why_null": "Values of youngs_modulus_gpa, bulk_modulus_gpa and shear_modulus_gpa that aren't known to be sound are left out."}, "run_times": ["melt and quench on a learned NEP in LAMMPS, and an anneal on PET-MAD-S 1.6, 6 runs (98 to 102 atoms): 876 to 1,214 s each on 4 vCPUs (AMD EPYC, Intel Xeon).", "r²SCAN+rVV10 relaxation in our DFT code, 6 runs (98 to 102 atoms): 62 to 552 s each on 8 vCPUs (AMD EPYC, Intel Xeon).", "r²SCAN optical spectrum and HSE06 levels in our DFT code, 6 runs (98 to 102 atoms): 79 to 406 s each on 16 vCPUs (AMD EPYC, Intel Xeon)."]}